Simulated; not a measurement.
{"formula": "ErCoGa5", "space_group": "P4/mmm", "property": "orbital make-up of the electronic states", "method": {"name": "r²SCAN, with Löwdin's projections of the states", "program": "our DFT code", "known_error": "In our tests on 61 crystals, our DFT code and VASP agreed within 0.05 eV on a centre and 1 point on a share nine times in ten, but another choice of orbitals often changes a share by 10 to 60% of itself, and typically moves a centre by 0.1 eV, or by 0.3 for an early metal's d and 0.7 for a metal's p."}, "notes": ["Our DFT code projects the states on free atoms' orbitals, made orthogonal by Löwdin's method, and our own script averages over energy, so counts and shares are approximate.", "A shell's centre is the mean energy of the middle 80% of its filled states, over all its element's atoms, and its marks are the means around their 10% and 90% points. Its count includes its share of the bonds, so a formally empty shell has one too.", "Energies are from the Fermi level, and states are counted down to −12 eV, or −17 for Er 5d, Ga 4s and Ga 4p. A shell may have gaps between its marks, so its centre is a mean and needn't be a level. Weight in a distant band can pull a mark far out, and the centre too.", "Densities of states are of both spins, and are converged to about 5%, except beside narrow peaks and in dips. Those at the Fermi level are averaged over about 0.1 eV, so beside a steep edge they take in its tail.", "The rest of the states lies in shells that aren't named, such as most elements' outer s, or in no orbital, as between the atoms. Most metals' empty p shells aren't projected on, so their neighbours' counts and shares take in part of that weight.", "The d shell of Er is wide enough to take in part of the neighbours' states, so its weight in the filled states and at the Fermi level can be too high.", "The remaining notes are on the crystal's structure and ground state.", "Er is calculated as trivalent, with its 4f electrons held in the core, so their moment and levels are left out. Its PAW file is pslibrary's, regenerated with an added f projector that was set by agreement with VASP."], "structure": {"cell": {"a": 4.164, "c": 6.718}, "sites": [["Er", "1a", 0, 0, 0], ["Co", "1b", 0, 0, 0.5], ["Ga", "1c", 0.5, 0.5, 0], ["Ga", "4i", 0, 0.5, 0.3104]], "relaxed_in": "r²SCAN", "starting_structure": "a calculated one from the Materials Project"}, "values": {"filled_shells": {"Er 5d": {"electrons_per_atom": 2.6, "centre_eV": -3.11, "lower_mark_eV": -7.3, "upper_mark_eV": -0.8}, "Co 3d": {"electrons_per_atom": 8.0, "centre_eV": -1.85, "lower_mark_eV": -3.4, "upper_mark_eV": -0.8}, "Ga 4s": {"electrons_per_atom": 1.1, "centre_eV": -6.68, "lower_mark_eV": -9.9, "upper_mark_eV": -3.0}, "Ga 4p": {"electrons_per_atom": 2.0, "centre_eV": -3.79, "lower_mark_eV": -8.5, "upper_mark_eV": -1.0}}, "states_at_the_fermi_level_per_eV_per_atom": 0.25, "mean_states_per_eV_per_atom_in_ranges_from_the_fermi_level": {"−1.5 to 0 eV": 0.57, "−0.3 to 0 eV": 0.27, "0 to 0.3 eV": 0.25, "0 to 1.5 eV": 0.37}, "shares_at_the_fermi_level_percent": {"Ga 4p": 45, "Co 3d": 28, "Er 5d": 16, "Ga 4s": 9, "the rest": 3}, "states_at_the_fermi_level_per_eV_per_atom_of_its_element": {"Er 5d": 0.28, "Co 3d": 0.5, "Ga 4s": 0.03, "Ga 4p": 0.16}}, "ground_state": {"method": "r²SCAN", "program": "our DFT code", "energy_above_hull_meV_per_atom": 0, "magnetic_order_without_4f_moments": "none"}, "notes_on_the_results": {"notes": ["Within 1.5 eV of the Fermi level the density of states, per eV and atom and averaged over about 0.1 eV, is highest (1.28) at −1.35 eV. It stays above half of that from −1.68 to −1.12 eV, which reaches beyond those 1.5 eV. Within 1.5 eV of the Fermi level it is lowest (0.24) at +0.15 eV."]}, "run_times": {"this_property": ["Our DFT code, r²SCAN single point with density of states (7 atoms, 486 k-points, 2,560-point k-mesh for the density of states): 53 s on 4 vCPUs (AMD EPYC)."]}}